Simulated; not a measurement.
{"formula": "Mg2Al2S5", "space_group": "P-3m1", "property": "electric field gradients and quadrupole couplings", "method": {"name": "r²SCAN+rVV10", "program": "dft", "known_error": "In our tests on 74 crystals, 83 quadrupole couplings of various elements lay typically 10% from the measured ones, and within 25% four times in five, though small ones can be far off."}, "notes": ["The gradients are for atoms at rest. Vzz is the tensor's principal value of largest size. A coupling is the size of eQVzz/h, for the isotope's tabulated quadrupole moment Q (Stone, IAEA, INDC(NDS)-0833, 2021). A site's number counts its element's sites in the structure's order.", "The remaining notes are on the crystal's structure and ground state.", "The gap in r²SCAN+rVV10 is typically 20 to 30% too narrow, by our tests."], "structure": {"cell": {"a": 3.683, "c": 15.205}, "sites": [["Mg", "2d", "1/3", "2/3", 0.0992], ["Al", "2d", "1/3", "2/3", 0.6692], ["S", "1a", 0, 0, 0], ["S", "2d", "1/3", "2/3", 0.3934], ["S", "2d", "1/3", "2/3", 0.811]], "relaxed_in": "r²SCAN+rVV10", "starting_structure": "a calculated one, made by putting other elements into a structure from the Materials Project or the Crystallography Open Database and relaxing it with the learned potential PET-OMat"}, "values": {"sites": {"Mg": {"Vzz_1e21_V_per_m2": -0.043, "asymmetry": 0.0, "isotope": "25Mg", "quadrupole_coupling_size_MHz": 0.207, "highest_NQR_line_MHz": 0.062}, "Al": {"Vzz_1e21_V_per_m2": -2.58, "asymmetry": 0.0, "Vzz_axis": "along c (towards a neighbouring S)", "isotope": "27Al", "quadrupole_coupling_size_MHz": 9.13, "highest_NQR_line_MHz": 2.74}, "S1": {"Vzz_1e21_V_per_m2": -0.159, "asymmetry": 0.0, "isotope": "33S", "quadrupole_coupling_size_MHz": 0.267, "highest_NQR_line_MHz": 0.134}, "S2": {"Vzz_1e21_V_per_m2": -7.65, "asymmetry": 0.0, "isotope": "33S", "quadrupole_coupling_size_MHz": 12.8, "highest_NQR_line_MHz": 6.42}, "S3": {"Vzz_1e21_V_per_m2": 7.95, "asymmetry": 0.0, "isotope": "33S", "quadrupole_coupling_size_MHz": 13.3, "highest_NQR_line_MHz": 6.67}}}, "ground_state": {"method": "r²SCAN+rVV10", "program": "dft", "energy_above_hull_meV_per_atom": 29, "magnetic_order": "none"}, "notes_on_the_results": {"notes": ["By Löwdin's projections, Al's p orbital along the axis of Vzz holds 0.56 electrons, and the two across it 0.51 each on average. These counts move charge from anions to cations, so they compare only between sites with like neighbours, and to about 0.03 electron. In our tests an imbalance of under 0.2 electron followed the gradient poorly."]}, "run_times": {"this_property": ["r²SCAN+rVV10 single point with electric field gradients (9 atoms, 300 k-points): 8 s on 4 vCPUs (AMD EPYC).", "r²SCAN+rVV10 single point (9 atoms, 300 k-points): 9 s on 4 vCPUs (AMD EPYC).", "Together these used 68 vCPU-seconds."]}}